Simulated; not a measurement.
{"formula": "LaMnCo2", "space_group": "R-3m", "property": "relaxed structure and formation energy", "method": {"name": "r²SCAN", "program": "dft", "known_error": "On magnetic metals in our tests, it missed measured formation enthalpies by 0.08 eV per atom and volumes by 2% on average. Its competing phases and elements may have used any of our builds. Put on one zero, their energies agreed within 0.13 meV per atom in nine of ten, but about one magnetic run in fifty ended in another state."}, "notes": ["A learned potential took the relaxation's first steps, and DFT finished it. No distortion of lower symmetry was looked for, except any that an order of spins or orbitals brings, so the crystal may be unstable against one.", "The hull is built from a list of measured and predicted phases of these elements, in the same method. Most of those were relaxed by a learned potential and then loosely by DFT, which in a few left the potential's cell as it was.", "In our tests the cohesive energies of 22 transition metals missed by 0.4 eV per atom on average, and a compound carries its elements' errors in proportion.", "The states at the Fermi level are averaged over about 0.1 eV.", "Our list of phases has no other structure of this formula, so none was compared.", "r²SCAN puts the magnetic metals Cr, Fe and Co too low in energy beside many of their compounds, so one that has been made can seem unstable, most of all where that element is among its competing phases. In our tests, the formation energies of CoSb, Co₂P, Zr₂Co, HfCo₂, FeGe, FeSi and Cr₃Si lay about 0.1 to 0.2 eV per atom above measured ones, but those of Pt's alloys with Cr or Fe (CrPt₃, FePt, FePt₃ and Fe₃Pt) lay about as far below.", "r²SCAN can give a metal moments that are too large, or that the real one lacks, and can choose the wrong order."], "structure": {"cell": {"a": 4.254, "c": 15.083}, "sites": [["La", "3a", 0, 0, 0], ["Mn", "3b", 0, 0, 0.5], ["Co", "6c", 0, 0, 0.1818]], "relaxed_in": "r²SCAN", "before_relaxation": {"source": "a calculated one from the Alexandria database", "space_group": "R-3m", "cell": {"a": 4.081, "c": 14.912}, "sites": [["La", "3a", 0, 0, 0], ["Mn", "3b", 0, 0, 0.5], ["Co", "6c", 0, 0, 0.1912]]}}, "values": {"formation_energy_eV_per_atom": 0.09, "energy_above_hull_meV_per_atom": 219, "cohesive_energy_eV_per_atom": 4.06, "band_gap_eV": 0.0, "states_at_fermi_level_per_eV_per_atom": 1.2, "unenhanced_sommerfeld_coefficient_mJ_per_K2_per_mol_of_atoms": 2.82, "density_g_per_cm3": 6.57, "volume_Å3_per_atom": 19.7, "magnetic_order": "antiferromagnetic", "kind_of_order_is_decided_in_this_method": true, "net_moment_μB_per_formula_unit": 0.0, "dimensions_of_bonding": 3, "is_polar": false, "nearest_neighbours_Å": {"Mn–Co": 2.47, "La–Co": 2.74}, "neighbours": {"La": "8 Co (2 at 2.74 and 6 at 3.36 Å, the nearest two 180° apart) and 6 Mn at 3.51 Å", "Mn": "6 Co at 2.47 Å and 6 La at 3.51 Å [distorted icosahedron]", "Co": "3 Mn at 2.47 Å, 3 Co at 2.50 Å and 4 La (1 at 2.74 and 3 at 3.36 Å)"}, "lowest_mixture_of_other_formulas": [{"formula": "LaCo", "space_group": "P6_3/mmc", "share_of_atoms": 0.5, "formation_energy_eV_per_atom": -0.07, "structure_is_from": "our own calculations"}, {"formula": "MnCo2", "space_group": "Cmmm", "share_of_atoms": 0.25, "formation_energy_eV_per_atom": -0.151, "structure_is_from": "our own calculations"}, {"formula": "Mn2Co", "space_group": "I4/mmm", "share_of_atoms": 0.25, "formation_energy_eV_per_atom": -0.227, "structure_is_from": "our own calculations"}], "energy_above_that_mixture_meV_per_atom": 219}, "notes_on_the_results": {"notes": ["The formation energy is relative to double hcp La, antiferromagnetic δ-Mn (lower in r²SCAN than its usual form) and ferromagnetic fcc Co (lower in r²SCAN than its usual form)."]}, "run_times": {"relaxation_and_ground_state": ["The learned potential PET-OMat, first guess at the structure, which DFT may not use (4 atoms): 8 s on 4 vCPUs (AMD EPYC).", "r²SCAN single point, 9 runs (spin-polarised): from 6 s to 26 s (both of those: 4 atoms, 675 k-points, light settings) on 4 vCPUs, summing to 1.8 min.", "r²SCAN single point, 5 runs (8 atoms, spin-polarised): from 13 s (350 k-points, light settings) to 24 s (1,728 k-points) on 16 vCPUs, summing to 81 s.", "r²SCAN relaxation, 5 runs (spin-polarised): from 14 s (4 atoms, 675 k-points, 8 steps) to 37 s (4 atoms, 3,456 k-points, 4 steps) on 16 vCPUs (Intel Xeon), summing to 2.1 min.", "r²SCAN single point with band energies (8 atoms, 1,728 k-points, bands at 180 k-points, spin-polarised): 46 s on 16 vCPUs (Intel Xeon).", "Together these used 76 vCPU-minutes."]}}